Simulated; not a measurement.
{"material": "R-3m PtTe(0001) on Fd-3m LiZn(111)", "family": "joints between two conductors", "design": {"substrate": "LiZn", "film": "PtTe", "fit": 1}, "method": "One abrupt interface between two stoichiometric slabs in vacuum, at 0 K, with the film strained to the substrate. Indices are on the axes of each space group's standard setting. Each crystal was relaxed beforehand in r²SCAN+rVV10 in VASP. The learned potential PET-MAD ranked its faces and endings, and with D3 chose the arrangement, and but for magnetic metals and some other magnets set the film's thinning and inner displacements and each slab's far face, which DFT holds as they are. r²SCAN+rVV10 in our DFT code (PAW, 480 eV, dipole correction) relaxed up to 6 Å on each side of the interface, and the same atoms of each slab alone, for up to three pairs of endings. The values are those of the pair with the highest work of separation less the cost of its two cuts, which is the potential's less what the bare slabs gain in DFT.", "check_against_measurements": {"summary": "The works were compared with published values for 30 pairs. The 6 pairs of solid elements, whose values rest on estimated surface energies, were 0.27 J/m² off (root mean square), but the 24 of a metal on a carbide, nitride or boride, mostly measured as liquid drops and then raised by 28% (the median by which the solid metals' calculated surface energies exceed their liquids' measured surface tensions), were 1.3 J/m² too high on average, and their differences hardly beat predicting none (1.15 against 1.26 J/m²). The work functions of 41 faces, nearly all of elements, were 0.31 eV off, and 0.11 eV too low on average. Works between other compounds, and the distance, are unchecked. About a fifth of the library was added after this comparison: most of its magnets, ordered alloys and semimetals, every crystal of over 24 atoms, and those with Pr, Nd or a noble gas.", "properties": {"work of separation": {"bar": "missed, with an error in a change of 1.18 J/m², against a bar of 0.45 and 1.44 for predicting no change", "least_change_taken_as_resolved": "1.45 J/m²"}, "contact potential": {"bar": "missed, with an error in a change of 0.41 eV, against a bar of 0.30 and 0.82 for predicting no change", "least_change_taken_as_resolved": "0.45 eV"}}}, "warnings": ["Nothing tests how far the two crystals would react in time, or whether this interface could be grown. Other faces, endings or oxygen contents can give very different values."], "substrate": {"formula": "LiZn", "space_group": "Fd-3m", "lattice_lengths_A": [6.076, 6.076, 6.076], "face": "(111)", "cells_in_the_ending": 1, "outer_planes_before_relaxing": "Li, Zn at 0.9 Å, Zn at 1.8 Å, Li at 2.6 Å", "on_the_relaxed_bare_face": "each element's outermost atom lies at a depth of 0.0 Å for Li and 1.2 Å for Zn", "bare_work_function_eV": 2.98}, "film": {"formula": "PtTe", "space_group": "R-3m", "lattice_lengths_A": [3.96, 3.96, 20.328], "face": "(0001)", "cells_in_the_ending": 1, "outer_planes_before_relaxing": "Te, Pt at 1.2 Å, Pt at 2.7 Å", "on_the_relaxed_bare_face": "each element's outermost atom lies at a depth of 0.0 Å for Te and 1.4 Å for Pt", "note": "The lattice lengths are the unstrained crystal's, and the bare levels the strained film's.", "bare_work_function_eV": 4.64}, "fit": "9 cells of PtTe(0001) on 7 of LiZn(111), with [11-20] along [2-31], in 111.9 Å² and 184 atoms; the film is strained by −4.3% and −4.3% in the plane and +6.3% along its normal", "values": {"work_of_separation_J_per_m2": 0.91, "shortest_distance_across_A": 2.53, "contact_potential_eV": 1.66}, "standard_errors": {}, "definitions": {"work_of_separation_J_per_m2": "The energy to part the interface into two relaxed slabs, with the film still strained.", "shortest_distance_across_A": "The shortest distance between an atom of the substrate and one of the film.", "contact_potential_eV": "The film's work function less the substrate's, on the bare faces that join."}, "search": ["the learned potential PET-MAD, with D3's dispersion, relaxed 32 placings, and has a work of separation of 1.00 J/m² for this one", "LiZn ends, before relaxing and in one cell of its face, in Li, Zn at 0.9 Å, Zn at 1.8 Å, Li at 2.6 Å", "PtTe ends, before relaxing and in one cell of its face, in Te, Pt at 1.2 Å, Pt at 2.7 Å"], "other_endings": [], "bonding": "shortest distance across 2.53 Å (Te–Li, the film's atom first); contacts within 1.17 times their covalent radii and 0.7 Å of both atoms' shortest: Te–Li 13.4 per nm² at 2.53–3.10 Å, Te–Zn 0.9 per nm² at 2.99 Å, Pt–Li 1.8 per nm² at 3.05–3.06 Å", "structure": {"cell_A": [[-2.148, 11.163, 0.0], [-8.593, -7.442, 0.0], [0.0, 0.0, 40.32]], "symbols": "Li Zn Zn Li Li Zn Zn Li Li Zn Zn Li Li Zn Zn Li Li Zn Zn Li Li Zn Zn Li Li Zn Zn Li Li Zn Zn Li Li Zn Zn Li Li Zn Zn Li Li Zn Zn Li Li Zn Zn Li Li Zn Zn Li Li Zn Zn Li Li Zn Zn Li Li Zn Zn Li Li Zn Zn Li Li Zn Zn Li Li Zn Zn Li Li Zn Zn Li Li Zn Zn Li Li Zn Zn Li Li Zn Zn Li Li Zn Zn Li Li Zn Zn Li Li Zn Zn Li Li Zn Zn Li Li Zn Zn Li Te Pt Pt Te Te Pt Pt Te Te Pt Pt Te Te Pt Pt Te Te Pt Pt Te Te Pt Pt Te Te Pt Pt Te Te Pt Pt Te Te Pt Pt Te Te Pt Pt Te Te Pt Pt Te Te Pt Pt Te Te Pt Pt Te Te Pt Pt Te Te Pt Pt Te Te Pt Pt Te Te Pt Pt Te Te Pt Pt Te", "substrate_atoms": 112, "positions_from_the_learned_potential_A": [[-6.44, -3.72, 6.84], [-4.3, -2.48, 8.03], [-6.45, -1.24, 8.5], [-6.44, -3.72, 9.51], [-4.29, -2.48, 10.52], [-6.44, -1.24, 11.22], [-6.44, -3.72, 12.13], [-4.3, -2.48, 13.01], [-6.44, -1.24, 13.88], [-6.44, -3.72, 14.76], [-4.29, -2.48, 15.62], [-6.45, -1.24, 16.41], [-6.43, -3.72, 17.41], [-4.23, -2.42, 18.29], [-6.45, -1.37, 18.9], [-4.28, -0.01, 19.69], [-8.59, 0.01, 6.84], [-6.45, 1.24, 8.03], [-8.59, 2.48, 8.5], [-8.59, 0.0, 9.51], [-6.44, 1.24, 10.52], [-8.59, 2.48, 11.22], [-8.59, 0.0, 12.13], [-6.44, 1.24, 13.01], [-8.59, 2.48, 13.88], [-8.59, 0.0, 14.76], [-6.45, 1.24, 15.61], [-8.6, 2.45, 16.42], [-8.6, -0.06, 17.44], [-6.42, 1.14, 18.24], [-8.51, 2.32, 18.9], [-6.69, 3.84, 20.04], [-4.3, 0.01, 6.84], [-2.15, 1.24, 8.03], [-4.3, 2.48, 8.5], [-4.3, 0.0, 9.51], [-2.15, 1.24, 10.52], [-4.3, 2.48, 11.22], [-4.3, 0.0, 12.13], [-2.15, 1.24, 13.01], [-4.3, 2.48, 13.88], [-4.3, 0.0, 14.76], [-2.14, 1.25, 15.61], [-4.29, 2.48, 16.36], [-4.28, -0.0, 17.28], [-2.23, 1.27, 18.25], [-4.42, 2.53, 18.84], [-2.6, 3.98, 20.21], [-6.44, 3.73, 6.84], [-4.3, 4.96, 8.03], [-6.45, 6.2, 8.5], [-6.44, 3.72, 9.51], [-4.29, 4.96, 10.52], [-6.44, 6.2, 11.22], [-6.44, 3.72, 12.13], [-4.3, 4.96, 13.01], [-6.44, 6.2, 13.88], [-6.44, 3.72, 14.76], [-4.31, 4.96, 15.62], [-6.43, 6.2, 16.41], [-6.46, 3.69, 17.38], [-4.33, 5.01, 18.26], [-6.38, 6.31, 18.89], [-4.05, 7.65, 20.17], [-8.59, -7.44, 6.84], [-8.6, 4.96, 8.03], [-8.59, -4.96, 8.5], [-8.59, -7.44, 9.51], [-8.59, 4.96, 10.52], [-8.59, -4.96, 11.22], [0.0, 0.0, 12.13], [-8.59, 4.96, 13.01], [-8.59, -4.96, 13.88], [0.0, 0.0, 14.76], [-8.6, 4.96, 15.63], [-8.6, -4.95, 16.44], [-8.58, -7.42, 17.43], [-8.58, 4.96, 18.3], [-8.75, -4.95, 18.94], [-6.46, -3.93, 20.06], [-2.15, 3.73, 6.84], [-8.6, -2.48, 8.03], [-2.15, 6.2, 8.5], [-2.15, 3.72, 9.51], [-8.59, -2.48, 10.52], [-2.15, 6.2, 11.22], [-2.15, 3.72, 12.13], [-8.59, -2.48, 13.01], [-2.15, 6.2, 13.88], [-2.15, 3.72, 14.76], [-8.59, -2.48, 15.63], [-2.16, 6.2, 16.39], [-2.19, 3.75, 17.44], [-8.64, -2.52, 18.29], [-2.16, 6.23, 18.89], [-8.59, -0.36, 20.22], [-4.3, 7.45, 6.84], [-2.15, 8.68, 8.03], [-2.15, -1.24, 8.5], [-4.3, 7.44, 9.51], [-2.15, 8.68, 10.52], [-2.15, -1.24, 11.22], [-4.3, 7.44, 12.13], [-2.15, 8.68, 13.01], [-2.15, -1.24, 13.88], [-4.3, 7.44, 14.76], [-2.15, 8.68, 15.62], [-2.14, -1.24, 16.42], [-4.25, 7.47, 17.43], [-2.1, 8.68, 18.27], [-2.0, -1.15, 18.92], [-10.37, 3.82, 20.1], [-9.4, 3.04, 33.48], [-2.95, 10.07, 32.1], [-10.11, 0.97, 30.55], [-3.67, 8.0, 29.16], [-2.93, 10.1, 26.34], [-10.16, 0.97, 24.89], [-9.49, 3.06, 23.41], [-3.11, 10.02, 22.0], [-7.97, -4.4, 33.48], [-1.52, 2.63, 32.1], [-8.68, -6.47, 30.55], [-2.24, 0.56, 29.16], [-1.52, 2.7, 26.33], [-8.66, -6.42, 24.98], [-7.89, -4.35, 23.45], [-1.36, 2.51, 22.01], [-8.68, -0.68, 33.48], [-2.24, 6.35, 32.1], [-9.4, -2.75, 30.55], [-2.95, 4.28, 29.16], [-2.23, 6.36, 26.32], [-9.36, -2.69, 24.91], [-8.68, -0.6, 23.35], [-2.22, 6.32, 21.89], [-6.53, 5.52, 33.48], [-8.68, 5.11, 32.1], [-7.25, 3.45, 30.55], [-9.4, 3.04, 29.16], [-8.69, 5.11, 26.44], [-7.33, 3.44, 24.99], [-6.52, 5.46, 23.47], [-8.66, 5.12, 22.02], [-5.1, -1.92, 33.48], [-7.25, -2.33, 32.1], [-5.82, -3.99, 30.55], [-7.97, -4.4, 29.16], [-7.23, -2.36, 26.37], [-5.78, -4.03, 25.02], [-5.11, -1.95, 23.49], [-7.2, -2.24, 22.0], [-5.82, 1.8, 33.48], [-7.97, 1.39, 32.1], [-6.53, -0.27, 30.55], [-8.68, -0.68, 29.16], [-8.04, 1.35, 26.34], [-6.57, -0.28, 24.97], [-5.86, 1.82, 23.48], [-7.97, 1.57, 21.94], [-3.67, 8.0, 33.48], [-5.82, 7.59, 32.1], [-4.39, 5.93, 30.55], [-6.53, 5.52, 29.16], [-5.75, 7.54, 26.36], [-4.35, 5.88, 24.93], [-3.73, 7.93, 23.37], [-5.97, 7.51, 22.01], [-2.24, 0.56, 33.48], [-4.38, 0.15, 32.1], [-2.95, -1.51, 30.55], [-5.1, -1.92, 29.16], [-4.38, 0.14, 26.33], [-2.93, -1.55, 24.97], [-2.22, 0.55, 23.48], [-4.4, 0.15, 22.2], [-2.95, 4.28, 33.48], [-5.1, 3.87, 32.1], [-3.67, 2.21, 30.55], [-5.82, 1.8, 29.16], [-5.15, 3.85, 26.35], [-3.67, 2.24, 24.97], [-2.86, 4.24, 23.38], [-5.02, 3.8, 22.07]], "relaxed_positions_A": [[-6.44, -3.72, 6.84], [-4.3, -2.48, 8.03], [-6.45, -1.24, 8.5], [-6.44, -3.72, 9.51], [-4.29, -2.48, 10.52], [-6.44, -1.24, 11.22], [-6.44, -3.72, 12.13], [-4.3, -2.48, 13.01], [-6.44, -1.24, 13.88], [-6.44, -3.72, 14.76], [-4.28, -2.48, 15.62], [-6.45, -1.25, 16.43], [-6.42, -3.72, 17.42], [-4.24, -2.42, 18.31], [-6.47, -1.36, 18.96], [-4.28, -0.01, 19.7], [-8.59, 0.01, 6.84], [-6.45, 1.24, 8.03], [-8.59, 2.48, 8.5], [-8.59, 0.0, 9.51], [-6.44, 1.24, 10.52], [-8.59, 2.48, 11.22], [-8.59, 0.0, 12.13], [-6.44, 1.24, 13.01], [-8.59, 2.48, 13.88], [-8.59, 0.0, 14.76], [-6.44, 1.23, 15.6], [-8.59, 2.44, 16.45], [-8.59, -0.06, 17.46], [-6.41, 1.14, 18.26], [-8.52, 2.29, 18.97], [-6.66, 3.82, 20.02], [-4.3, 0.01, 6.84], [-2.15, 1.24, 8.03], [-4.3, 2.48, 8.5], [-4.3, 0.0, 9.51], [-2.15, 1.24, 10.52], [-4.3, 2.48, 11.22], [-4.3, 0.0, 12.13], [-2.15, 1.24, 13.01], [-4.3, 2.48, 13.88], [-4.3, 0.0, 14.76], [-2.13, 1.23, 15.6], [-4.27, 2.47, 16.39], [-4.28, -0.01, 17.27], [-2.23, 1.24, 18.25], [-4.39, 2.52, 18.89], [-2.67, 4.01, 20.31], [-6.44, 3.73, 6.84], [-4.3, 4.96, 8.03], [-6.45, 6.2, 8.5], [-6.44, 3.72, 9.51], [-4.29, 4.96, 10.52], [-6.44, 6.2, 11.22], [-6.44, 3.72, 12.13], [-4.3, 4.96, 13.01], [-6.44, 6.2, 13.88], [-6.44, 3.72, 14.76], [-4.29, 4.95, 15.61], [-6.41, 6.2, 16.43], [-6.45, 3.69, 17.39], [-4.33, 4.99, 18.27], [-6.37, 6.31, 18.94], [-4.02, 7.66, 20.24], [-8.59, -7.44, 6.84], [-8.6, 4.96, 8.03], [-8.59, -4.96, 8.5], [-8.59, -7.44, 9.51], [-8.59, 4.96, 10.52], [-8.59, -4.96, 11.22], [0.0, 0.0, 12.13], [-8.59, 4.96, 13.01], [-8.59, -4.96, 13.88], [0.0, 0.0, 14.76], [-8.59, 4.95, 15.63], [-8.6, -4.96, 16.47], [-8.58, -7.42, 17.44], [-8.58, 4.95, 18.32], [-8.79, -4.94, 19.0], [-6.47, -3.97, 20.08], [-2.15, 3.73, 6.84], [-8.6, -2.48, 8.03], [-2.15, 6.2, 8.5], [-2.15, 3.72, 9.51], [-8.59, -2.48, 10.52], [-2.15, 6.2, 11.22], [-2.15, 3.72, 12.13], [-8.59, -2.48, 13.01], [-2.15, 6.2, 13.88], [-2.15, 3.72, 14.76], [-8.58, -2.49, 15.62], [-2.14, 6.19, 16.42], [-2.2, 3.75, 17.47], [-8.62, -2.52, 18.29], [-2.17, 6.21, 18.93], [-8.61, -0.39, 20.28], [-4.3, 7.45, 6.84], [-2.15, 8.68, 8.03], [-2.15, -1.24, 8.5], [-4.3, 7.44, 9.51], [-2.15, 8.68, 10.52], [-2.15, -1.24, 11.22], [-4.3, 7.44, 12.13], [-2.15, 8.68, 13.01], [-2.15, -1.24, 13.88], [-4.3, 7.44, 14.76], [-2.14, 8.67, 15.61], [-2.12, -1.26, 16.45], [-4.25, 7.47, 17.45], [-2.1, 8.67, 18.28], [-2.01, -1.17, 18.98], [-10.36, 3.84, 20.12], [-9.39, 3.06, 33.55], [-2.94, 10.09, 32.17], [-10.1, 0.99, 30.62], [-3.66, 8.02, 29.23], [-2.92, 10.09, 26.34], [-10.16, 0.96, 24.93], [-9.47, 3.04, 23.41], [-3.09, 10.03, 22.01], [-7.95, -4.38, 33.55], [-1.51, 2.65, 32.17], [-8.67, -6.45, 30.62], [-2.23, 0.58, 29.23], [-1.5, 2.71, 26.32], [-8.64, -6.43, 25.02], [-7.92, -4.36, 23.46], [-1.37, 2.49, 22.02], [-8.67, -0.66, 33.55], [-2.23, 6.37, 32.17], [-9.39, -2.73, 30.62], [-2.94, 4.3, 29.23], [-2.23, 6.36, 26.35], [-9.37, -2.68, 24.94], [-8.67, -0.6, 23.32], [-2.22, 6.32, 21.91], [-6.52, 5.54, 33.55], [-8.67, 5.13, 32.17], [-7.24, 3.47, 30.62], [-9.39, 3.06, 29.23], [-8.68, 5.11, 26.46], [-7.33, 3.44, 25.03], [-6.53, 5.46, 23.5], [-8.66, 5.13, 22.07], [-5.09, -1.9, 33.55], [-7.24, -2.32, 32.17], [-5.81, -3.97, 30.62], [-7.95, -4.38, 29.23], [-7.23, -2.36, 26.38], [-5.8, -4.03, 25.06], [-5.1, -1.95, 23.52], [-7.18, -2.25, 22.02], [-5.81, 1.82, 33.55], [-7.95, 1.41, 32.17], [-6.52, -0.25, 30.62], [-8.67, -0.66, 29.23], [-8.03, 1.35, 26.35], [-6.57, -0.29, 25.0], [-5.85, 1.81, 23.51], [-7.94, 1.58, 21.94], [-3.66, 8.02, 33.55], [-5.81, 7.61, 32.17], [-4.37, 5.95, 30.62], [-6.52, 5.54, 29.23], [-5.76, 7.53, 26.36], [-4.34, 5.88, 24.96], [-3.72, 7.93, 23.35], [-5.97, 7.51, 22.04], [-2.23, 0.58, 33.55], [-4.37, 0.17, 32.17], [-2.94, -1.49, 30.62], [-5.09, -1.9, 29.23], [-4.38, 0.13, 26.33], [-2.92, -1.56, 25.0], [-2.21, 0.54, 23.51], [-4.4, 0.15, 22.22], [-2.94, 4.3, 33.55], [-5.09, 3.89, 32.17], [-3.66, 2.23, 30.62], [-5.81, 1.82, 29.23], [-5.15, 3.84, 26.35], [-3.66, 2.23, 25.0], [-2.87, 4.24, 23.36], [-5.06, 3.81, 22.1]], "largest_force_eV_per_A": 0.023}, "run_times": ["structure search with the learned potential PET-MAD and D3 (184 atoms): 174 s on 16 vCPUs (Intel Xeon).", "r²SCAN+rVV10 relaxation of a slab in our DFT code, 3 runs (72 to 184 atoms): 38 to 660 s each on 16 vCPUs (AMD EPYC, Intel Xeon).", "r²SCAN+rVV10 single point of a slab in our DFT code (184 atoms): 310 s on 60 vCPUs (Intel Xeon).", "r²SCAN+rVV10 single point of a slab in our DFT code, 2 runs (72 to 112 atoms): 74 to 114 s each on 16 vCPUs (AMD EPYC, Intel Xeon)."]}